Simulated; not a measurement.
{"formula": "Ti3Fe2Ga3", "space_group": "P-62m", "property": "electric field gradients and quadrupole couplings", "method": {"name": "r²SCAN", "program": "dft", "known_error": "In our tests on 74 crystals, none a known magnet or with a U, 83 quadrupole couplings lay typically 10% from the measured ones, but small ones can be far off, and in four salts with nearly degenerate d orbitals Fe's Mössbauer splittings were mostly 1.6 to 3 times too large."}, "notes": ["The gradients are for atoms at rest. Vzz is the tensor's principal value of largest size. A coupling is the size of eQVzz/h, for the isotope's tabulated quadrupole moment Q (Stone, IAEA, INDC(NDS)-0833, 2021).", "The gradients are those of the magnetic state, whose order, uneven filling of the orbitals or slight distortion can give a site a gradient or an asymmetry that the structure's symmetry forbids. Where it makes a site's atoms differ, the largest is given. An NQR line leaves out the hyperfine field of that order, which would split it.", "The remaining notes are on the crystal's structure and ground state.", "r²SCAN puts the magnetic metals Cr, Fe and Co too low in energy beside many of their compounds, so one that has been made can seem unstable, most of all where that element is among its competing phases.", "r²SCAN can give a metal moments that are too large, or that the real one lacks, and can choose the wrong order."], "caution": "Some of these results are doubtful; see the notes after them.", "values": {"sites": {"Ti": {"Vzz_1e21_V_per_m2": 4.02, "asymmetry": 0.01, "isotope": "49Ti", "quadrupole_coupling_size_MHz": 24.0, "highest_NQR_line_MHz": 5.14}, "Fe": {"Vzz_1e21_V_per_m2": -0.25, "asymmetry": 0.0}, "Ga": {"Vzz_1e21_V_per_m2": -6.54, "asymmetry": 0.82, "Vzz_axis": "at right angles to c", "isotope": "69Ga", "quadrupole_coupling_size_MHz": 27.0, "highest_NQR_line_MHz": 14.9}}}, "structure": {"cell": {"a": 6.645, "c": 3.067}, "sites": [["Ti", "3f", 0.4202, 0, 0], ["Fe", "2d", "1/3", "2/3", 0.5], ["Ga", "3g", 0.7652, 0, 0.5]], "relaxed_in": "r²SCAN", "starting_structure": "a calculated one, made by putting other elements into a structure from the Materials Project or the Crystallography Open Database and relaxing it with the learned potential PET-OMat"}, "ground_state": {"method": "r²SCAN", "program": "dft", "energy_above_hull_meV_per_atom": 88, "magnetic_order": "ferrimagnetic"}, "notes_on_the_results": {"notes": ["By Löwdin's projections, Ga's p orbital along the axis of Vzz holds 0.97 electrons, and the two across it 0.78 each on average. These counts move charge from anions to cations, so they compare only between sites with like neighbours, and to about 0.03 electron. In our tests an imbalance of under 0.2 electron followed the gradient poorly.", "At Ti and Fe, a coarser mesh of k-points may change the gradient by up to a quarter, or by 0.04 × 10²¹ V/m² where it is small.", "Where the asymmetry is near 1, Vzz's sign and axis say little."]}, "run_times": {"this_property": ["r²SCAN single point with electric field gradients, 2 runs (8 atoms, spin-polarised): 67 s (2,100 k-points) and 1.8 min (3,969 k-points) on 16 vCPUs (AMD EPYC).", "r²SCAN single point (8 atoms, 1,024 k-points, spin-polarised): 3.1 min on 4 vCPUs (AMD EPYC).", "Together these used 58 vCPU-minutes."]}}